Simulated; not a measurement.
{"formula": "BiVO4", "space_group": "Pnna", "property": "lattice thermal conductivity", "of": {"temperature_K": 600}, "method": {"name": "the phonons' Boltzmann equation by relaxation times, with three-phonon and isotope scattering, and wave-like tunnelling between branches, on forces from r²SCAN", "program": "The DFT code and phono3py 4.13, with our own scripts for the force constants", "known_error": "In our tests near 300 K, some in PBEsol, crystals that were too anharmonic for this method or had imaginary modes came out at 0.3 to 4 times the measured value."}, "notes": ["The crystal is taken as perfectly ordered, and any mixing of its elements on one kind of site, as in a solid solution, would usually lower the conductivity, and greatly if their masses differ widely.", "An element's sites are numbered in the order in which the structure lists them.", "Wavevectors q are in the reciprocal axes of the conventional cell.", "The vibrations are calculated without spin–orbit coupling, which can shift them with such heavy atoms."], "caution": "Some of these results are doubtful; see the notes after them.", "structure": {"cell": {"a": 5.753, "b": 11.062, "c": 4.89}, "sites": [["Bi", "4c", 0.25, 0, 0.2215], ["V", "4d", 0.6735, 0.25, 0.25], ["O", "8e", 0.085, 0.1022, 0.9019], ["O", "8e", 0.1484, 0.6969, -0.0092]], "relaxed_in": "r²SCAN", "starting_structure": "a guess, made by putting other elements into a known structure and scaling its cell"}, "values": {"conductivity_W_per_m_K": null}, "ground_state": {"method": "r²SCAN", "program": "dft", "energy_above_hull_meV_per_atom": 61, "magnetic_order": "none"}, "notes_on_the_results": {"notes": ["The conductivity isn't settled, since the fitted force constants give imaginary phonons, among them one of 9i cm⁻¹ at q = (1/6, 0, 0) (in the Brillouin zone of Pnna), moving the atoms mostly along c, with 65% of its kinetic energy on Bi, 20% on O (10% on O2) and 15% on V, which may be the fit's error or a real instability.", "With the imaginary modes simply left out, phono3py gives 1.6 W/(m K) at 600 K, as a mean over directions, with principal values from 1.3 to 1.9. That is by relaxation times and tunnelling, and without four-phonon scattering. It may be far off, and counts as no value. In our test in DFT, five real crystals with modes of up to 110i cm⁻¹ came out at 0.3 to 1.9 times their measured conductivities.", "Its harmonic spectrum, by frozen waves, leaves it unsettled whether any mode is imaginary. The lowest came out at 4i cm⁻¹ at q = (0, 0, 1/8).", "The remaining notes are on the crystal's structure and ground state.", "The crystal lies 61 meV per atom above another structure of this formula, one from the Materials Project in space group I4_1/a.", "Without spin–orbit coupling, a wide gap in r²SCAN of an oxide of Bi is typically within about 10% of the measured edge of absorption."]}, "run_times": {"this_property": ["Drawing of randomly displaced supercells: 2 s on 4 vCPUs (Intel Xeon).", "r²SCAN single point, 60 runs: from 8 s (72 atoms, 4 k-points) to 50 s (120 atoms, 6 k-points) on 16 vCPUs, summing to 19 min.", "r²SCAN single point, 2 runs (96 atoms, 2 k-points): 28 s each on 4 vCPUs (Intel Xeon).", "r²SCAN DFPT permittivity and Born charges with their ground state (24 atoms, 48 k-points, further k-points of its own for the field's response): 28 s on 16 vCPUs (Intel Xeon).", "phono3py, harmonic phonons, after a fit of force constants to given forces (24 atoms, 315 q-points): 73 s on 16 vCPUs (Intel Xeon).", "phono3py, phonon Boltzmann transport by relaxation times with three-phonon scattering, after a fit of force constants to given forces (24 atoms, 315 q-points): 3.1 min on 16 vCPUs (Intel Xeon).", "Together these used 6.4 vCPU-hours."]}}